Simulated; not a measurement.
{"formula": "CoRu7", "space_group": "P-6m2", "property": "vacancy", "of": {"defect": "Co vacancy", "charge": 0}, "method": {"name": "r²SCAN supercell, relaxed in a fixed cell", "program": "dft", "known_error": "In 25 pure metals the vacancy's energy was 0.3 eV from the measured one on average and up to 1.1 eV off; no alloy or metallic compound was checked, and of magnetic compounds only two oxides, whose O vacancies were 0.3 and 0.9 eV too high."}, "notes": ["It is in an antiferromagnetic supercell of 64 atoms that repeats every 10.0 Å.", "The remaining notes are on the crystal's structure and ground state.", "r²SCAN puts the magnetic metals Cr, Fe and Co too low in energy beside many of their compounds, so one that has been made can seem unstable, most of all where that element is among its competing phases.", "r²SCAN can give a metal moments that are too large, or that the real one lacks, and can choose the wrong order."], "caution": "Some of these results are doubtful; see the notes after them.", "values": {"formation_energy_with_its_atom_put_in_its_element_eV": 2.13, "the_same_with_no_atom_moved_eV": 2.2, "element_as": "ferromagnetic fcc Co (space group Fm-3m, lower in r²SCAN than its usual form)", "change_of_net_moment_muB": 0.8}, "structure": {"cell": {"a": 5.368, "c": 4.224}, "sites": [["Co", "1a", 0, 0, 0], ["Ru", "1d", "1/3", "2/3", 0.5], ["Ru", "3j", 0.5001, 0.4999, 0], ["Ru", "3k", 0.838, 0.162, 0.5]], "relaxed_in": "r²SCAN", "starting_structure": "an ordered model of a disordered alloy, made by putting other elements into a structure from the Materials Project or the Crystallography Open Database and relaxing it with the learned potential PET-OMat"}, "ground_state": {"method": "r²SCAN", "program": "dft", "energy_above_hull_meV_per_atom": 77, "magnetic_order": "antiferromagnetic"}, "notes_on_the_results": {"notes": ["Relaxing moves the nearest atoms: 12 Ru by 0.01 Å inwards on average.", "A learned potential (PET-OMat) gave DFT its first guess, and found no other low minimum by pushing the atoms around this vacancy.", "The crystal lies above a mixture that has elemental Co, so Co's chemical potential in it may be above the element's, which would raise the energy by as much.", "The remaining notes are on the crystal's structure and ground state.", "A non-collinear magnetic order, of which none was calculated, is likely to be lower."]}, "run_times": {"this_property": ["The learned potential PET-OMat, relaxations of a supercell with a vacancy (63 atoms, 1 defect position): 30 s on 16 vCPUs (AMD EPYC).", "r²SCAN relaxation in a fixed cell, 2 runs (3×3×3 k-mesh, spin-polarised, 4 steps): 2.1 min (63 atoms) and 2.4 min (64 atoms) on 16 vCPUs (AMD EPYC).", "r²SCAN single point, 3 runs (spin-polarised): from 58 s (16 atoms, 768 k-points) to 6.8 min (63 atoms, 192 k-points) on 16 vCPUs (AMD EPYC), summing to 9.3 min.", "r²SCAN single point (16 atoms, 108 k-points, spin-polarised): 40 s on 4 vCPUs (AMD EPYC).", "Together these used 3.9 vCPU-hours.", "Its runs, timed or not, include those on the perfect crystal, but not any shared ones behind its element's energy."]}}